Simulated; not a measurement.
{"formula": "Li3Ac2InPb4", "space_group": "P-4m2", "property": "plasma frequency and Fermi velocity", "method": {"name": "r²SCAN", "program": "The DFT code and BoltzTraP2 26.3.1", "known_error": "In our tests on 28 metals, its plasma frequencies missed the measured ones by 13% in the median and were mostly too high, most of all in the magnets Fe and FeSn, at 1.7 and 2.6 times the measured."}, "caution": "Some of these results are doubtful; see the notes after them.", "structure": {"cell": {"a": 4.766, "c": 11.843}, "sites": [["Li", "1a", 0, 0, 0], ["Li", "2g", 0, 0.5, 0.3774], ["Ac", "2g", 0, 0.5, 0.7391], ["In", "1b", 0.5, 0.5, 0], ["Pb", "1c", 0.5, 0.5, 0.5], ["Pb", "1d", 0, 0, 0.5], ["Pb", "2g", 0, 0.5, 0.1523]], "relaxed_in": "r²SCAN", "starting_structure": "a calculated one from the Alexandria database"}, "values": {"plasma_frequency_eV": null, "rms_fermi_velocity_1e5_m_per_s": null, "resistivity_times_mean_free_path_1e-16_ohm_m2": null}, "ground_state": {"method": "r²SCAN", "program": "dft", "energy_above_hull_meV_per_atom": 0, "magnetic_order": "none"}, "notes_on_the_results": {"notes": ["The sums over the Fermi surface are at 300 K, without spin–orbit coupling. The plasma frequency is Drude's, unscreened. All electrons are taken to have one mean free path λ, which isn't calculated. Correlations that make electrons heavier are left out. The figures below failed a check, so they are only a guide, and aren't given as values.", "The plasma frequency is 3.28 eV in the ab plane and 0.63 along c, with a root mean square of 2.70. The root-mean-square velocity is 7.08 × 10⁵ m/s. On their own k-mesh, these sums have 0.15 states per eV and atom at the Fermi level.", "The resistivity times λ is 39.1 × 10⁻¹⁶ Ω m² in the ab plane and 589 along c, with a harmonic mean of 56.8.", "These figures aren't settled: between the two densest k-meshes that were used, the lowest, the middle and the highest plasma frequency differ by 0.00, 0.26 and 0.26 eV, and their root mean square by 8%.", "These figures fail our check of the slopes at some points, where the interpolated ones are about 7% too shallow."]}, "run_times": {"this_property": ["r²SCAN single point with band energies (10 atoms, 192 k-points, bands at 40 k-points): 28 s on 4 vCPUs (AMD EPYC).", "r²SCAN single point with band energies, 16 runs (10 atoms, 192 k-points): from 12 s (bands at 90 k-points) to 3.3 min (bands at 2,313 k-points) on 16 vCPUs (AMD EPYC), summing to 23 min.", "BoltzTraP2, band interpolation and Boltzmann transport, 5 runs (10 atoms): from 3 s (4 bands, 40 irreducible k-points) to 13 s (5 bands, 1,260 irreducible k-points) on 4 vCPUs (Intel Xeon), summing to 31 s.", "BoltzTraP2, band interpolation and Boltzmann transport, 2 runs (10 atoms, 5 bands): 55 s (3,360 irreducible k-points) and 7.7 min (9,251 irreducible k-points) on 32 vCPUs (AMD EPYC).", "Together these used 11 vCPU-hours."]}}